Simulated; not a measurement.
{"material": "amorphous SiO₂/largely crystalline HfO₂ with an oxide layer of 50% Ba and 50% In, at 3.6×10¹⁴ cations/cm²", "family": "thinner and thicker dipole layers between amorphous silica and largely crystalline hafnia", "design": {"dopant": "Ba", "codopant": "In", "share": 50, "cations": 4}, "added_cations_1e14_per_cm2": {"Ba": 1.81, "In": 1.81}, "method": "Learned potentials made this structure. NEP89 quenched the two films, and PET-MAD relaxed them, and then, with every mass set to 25 u, melted the middle of the stack at 5000 K, held it at 3200 K for 4.5 ps, cooled it to 1400 K in 9 ps and then to 100 K, and relaxed it. r²SCAN at 500 eV (PAW, Γ point, dipole correction) then relaxed it for up to 12 steps, towards 0.12 eV/Å. Atoms tagged 0 stayed where the potentials put them, and those tagged 2 moved as one body. The undoped stacks' and crystalline oxides' values were calculated beforehand in the DFT code, with the same PAW files. A threshold shift is the vacuum step of a blank, which is the same stack with a layer of HfO₂, less this stack's. The blank's layer has as many cations as this one. What HSE06 adds to the blank is taken from a blank with eight. No cell was tested for whether bonds still join the silica to the hafnia.", "check_against_measurements": "At this dose the method failed its check. With La, Al and Y, mean shifts from the blank were 0.165 V off, where predicting no shift gives 0.166, though the three came out in the measured order. From the stack with no layer, which wasn't the check's zero, they were 0.05 V off. The measured values were interpolated or scaled from other doses, and the other elements and quantities are unchecked at this one. No measured shift was compared for Ba. No measured shift was compared for In.", "limits": "There is no silicon channel, gate metal or fixed charge, and the layer was put at the interface by hand. The potentials have no explicit long-range electrostatics. PET-MAD's energies favour large dipoles more than r²SCAN's do, so it probably exaggerates differences between layers. The slab's free faces can set its gap. The melt's height is fixed by an assumed volume for each oxide, which the added thickness mostly repeats.", "note": "This is one small glass. Its step scatters from glass to glass by 0.6 to 1.2 V, depending on the layer, so only the mean of many is a prediction. A state's shares are as the DFT code divides it among the atoms, and another division would give other shares.", "zero_of_the_shifts": "The blank only adds HfO₂ to HfO₂, which should shift nothing, yet its vacuum step lies 0.21 ± 0.05 V from that of the stack with no layer, for an unknown cause. So the zero of these shifts is unsure by about that much, and those from the blank were mostly more negative than the measured ones.", "threshold_shift_of_all_cells_V": {"mean": -0.468, "standard_error": 0.082, "cells": 128, "mean_from_the_stack_with_no_layer": -0.255}, "r2SCAN": {"vacuum_step_hafnia_less_silica_eV": -0.986, "slab_gap_eV": 4.036, "highest_filled_state_shares": {"O": 0.94, "Si": 0.01, "Hf": 0.04, "Ba": 0.0, "In": 0.01}, "lowest_empty_state_shares": {"O": 0.45, "Si": 0.0, "Hf": 0.55, "Ba": 0.0, "In": 0.0}, "threshold_shift_V": 0.069, "largest_force_left_eV_per_angstrom": 0.093, "dopants": {"Ba": {"effective_coordination_number": 4.76, "oxygen_bond_angstrom": 2.784, "share_of_its_oxygens_on_Si": 1.0, "share_of_its_oxygens_on_Hf": 0.0}, "In": {"effective_coordination_number": 4.36, "oxygen_bond_angstrom": 2.087, "share_of_its_oxygens_on_Si": 0.78, "share_of_its_oxygens_on_Hf": 0.33}}, "Si_O_Si_bridges": 42, "oxygens_on_one_Si": 12, "O_O_bonds": 0}, "structure_from_the_learned_potentials": {"cell_angstrom": [10.5, 10.5, 28.0], "elements": "O Si O O O O O O Si Si O O O Si O O O Si O O Si O O O Si Si O Si Si Si Si O O O O O O Si Si O Si O Si O O O O O Si Si O O O Si O O O Si O O Si O Si O O Si Si O O O O O Hf O O O Hf O O O O O O O O O Hf O Hf O O O O O O O Hf O O O O O Hf O Hf O O O Hf O Hf Hf Hf O O O Hf O Hf Hf O O O Hf Hf O Hf O Hf O O Hf O O O Hf O Hf Hf Hf O Hf O O O O Ba O Ba O In O In", "tags": "110000110001111101010001101100011000100010010101110001001001010101101000212111222211222212122122111221111212222212121111211221222122111112122111111111111", "positions_angstrom": [[9.855, 3.506, 12.345], [0.768, 1.176, 9.281], [7.84, 9.416, 5.683], [8.157, 5.403, 7.472], [1.144, 0.239, 5.93], [3.814, 4.537, 5.67], [6.982, 8.898, 10.279], [6.518, 0.917, 9.823], [5.002, 1.686, 6.205], [2.759, 5.348, 6.633], [5.724, 2.92, 5.459], [4.423, 10.006, 14.643], [3.165, 10.492, 12.398], [4.322, 9.553, 13.091], [8.562, 9.271, 12.297], [4.338, 4.786, 12.045], [7.448, 3.324, 8.981], [9.948, 8.476, 11.808], [1.737, 1.59, 8.052], [6.488, 8.418, 14.756], [8.158, 5.497, 5.845], [0.932, 2.723, 5.732], [3.029, 6.828, 6.051], [9.221, 5.018, 9.819], [1.626, 0.11, 11.947], [9.995, 9.21, 8.735], [9.983, 8.59, 10.182], [0.677, 2.825, 11.775], [6.322, 9.556, 6.249], [4.019, 7.942, 6.667], [8.679, 4.283, 8.522], [5.344, 5.762, 9.999], [10.123, 6.951, 12.116], [1.177, 5.092, 6.532], [6.14, 9.698, 7.867], [0.122, 8.522, 5.687], [0.802, 9.258, 12.321], [4.744, 5.787, 8.529], [5.435, 4.437, 5.914], [9.903, 0.354, 8.785], [5.546, 4.471, 11.056], [5.652, 0.36, 5.589], [0.051, 3.935, 6.309], [3.796, 3.116, 14.032], [9.838, 3.474, 7.704], [4.428, 9.541, 9.919], [8.956, 8.503, 7.723], [0.774, 1.352, 12.538], [5.265, 8.991, 15.601], [6.144, 2.347, 9.102], [4.578, 7.365, 8.103], [5.369, 8.294, 5.835], [9.338, 4.465, 5.356], [7.026, 8.68, 11.898], [8.583, 6.984, 5.444], [2.973, 9.179, 6.576], [0.322, 2.426, 10.205], [1.333, 9.26, 6.533], [5.412, 1.902, 7.75], [2.113, 3.506, 11.89], [9.041, 8.372, 6.101], [1.603, 0.202, 10.308], [1.845, 1.586, 6.432], [3.788, 8.027, 13.01], [5.596, 4.886, 7.476], [3.163, 4.157, 12.994], [5.903, 9.847, 9.474], [3.397, 1.702, 6.022], [5.852, 9.724, 12.445], [3.217, 5.222, 8.215], [0.969, 8.95, 8.09], [6.674, 5.241, 5.215], [6.446, 7.785, 22.359], [4.499, 1.833, 16.605], [10.402, 6.046, 22.732], [4.225, 5.883, 19.132], [4.679, 3.631, 15.786], [5.321, 9.611, 17.1], [2.344, 9.542, 22.779], [5.149, 9.534, 22.728], [2.663, 4.287, 20.955], [10.443, 4.298, 20.769], [6.363, 7.078, 18.285], [10.09, 0.926, 17.213], [2.345, 6.036, 22.773], [7.919, 0.788, 20.968], [6.445, 0.785, 22.355], [7.591, 9.539, 22.785], [10.146, 4.332, 18.538], [10.45, 0.789, 20.772], [0.934, 7.293, 15.051], [10.395, 2.55, 22.723], [2.668, 0.787, 20.964], [2.611, 7.576, 17.777], [5.2, 7.779, 20.77], [7.921, 7.792, 20.974], [4.844, 0.961, 18.313], [2.385, 5.367, 13.663], [3.84, 2.614, 19.151], [5.192, 4.284, 20.762], [2.339, 2.541, 22.774], [6.697, 1.414, 18.361], [8.319, 0.44, 17.91], [8.732, 5.603, 13.965], [2.845, 4.372, 18.493], [10.451, 7.803, 20.779], [1.236, 5.614, 18.904], [7.915, 4.293, 20.962], [3.783, 6.036, 21.246], [7.586, 2.538, 22.774], [9.033, 6.042, 21.258], [1.195, 4.291, 22.352], [4.456, 7.962, 18.198], [5.198, 0.781, 20.767], [4.036, 9.65, 19.179], [5.148, 6.03, 22.724], [8.209, 7.838, 17.808], [5.709, 5.09, 14.798], [1.019, 7.846, 18.778], [9.961, 6.167, 15.531], [5.144, 2.537, 22.721], [9.331, 2.488, 19.154], [8.548, 5.724, 19.047], [1.201, 7.792, 22.362], [1.196, 0.791, 22.357], [3.205, 4.61, 16.613], [3.784, 9.538, 21.251], [7.591, 6.035, 22.783], [9.028, 2.542, 21.249], [10.145, 7.414, 17.453], [10.401, 9.55, 22.743], [3.779, 2.538, 21.244], [1.326, 3.006, 18.471], [6.971, 7.148, 12.375], [8.852, 9.449, 19.15], [6.957, 6.483, 14.394], [7.92, 9.463, 16.756], [6.441, 4.286, 22.35], [0.634, 1.15, 18.801], [9.037, 9.542, 21.263], [2.669, 7.79, 20.967], [6.335, 5.18, 19.004], [8.081, 6.746, 16.104], [1.285, 9.796, 18.846], [6.978, 4.248, 11.736], [10.175, 4.559, 16.613], [2.875, 7.755, 10.57], [5.968, 4.19, 17.5], [8.037, 1.722, 11.924], [4.401, 7.628, 16.002], [2.879, 6.994, 14.732], [5.182, 3.154, 10.133], [8.866, 5.34, 11.829]]}, "structure_after_r2SCAN": {"cell_angstrom": [10.5, 10.5, 28.0], "elements": "O Si O O O O O O Si Si O O O Si O O O Si O O Si O O O Si Si O Si Si Si Si O O O O O O Si Si O Si O Si O O O O O Si Si O O O Si O O O Si O O Si O Si O O Si Si O O O O O Hf O O O Hf O O O O O O O O O Hf O Hf O O O O O O O Hf O O O O O Hf O Hf O O O Hf O Hf Hf Hf O O O Hf O Hf Hf O O O Hf Hf O Hf O Hf O O Hf O O O Hf O Hf Hf Hf O Hf O O O O Ba O Ba O In O In", "tags": "110000110001111101010001101100011000100010010101110001001001010101101000212111222211222212122122111221111212222212121111211221222122111112122111111111111", "positions_angstrom": [[9.608, 3.435, 12.316], [0.742, 1.202, 9.28], [7.84, 9.416, 5.683], [8.157, 5.403, 7.472], [1.144, 0.239, 5.93], [3.814, 4.537, 5.67], [6.832, 8.865, 10.289], [6.525, 0.915, 9.838], [5.002, 1.686, 6.205], [2.759, 5.348, 6.633], [5.724, 2.92, 5.459], [4.283, 10.169, 14.649], [3.057, 10.583, 12.401], [4.208, 9.652, 13.114], [8.442, 9.309, 12.268], [4.175, 4.701, 12.004], [7.448, 3.324, 8.981], [9.838, 8.504, 11.811], [1.737, 1.59, 8.052], [6.207, 8.479, 14.847], [8.158, 5.497, 5.845], [0.932, 2.723, 5.732], [3.029, 6.828, 6.051], [9.173, 5.027, 9.842], [1.511, 0.136, 11.956], [9.995, 9.21, 8.735], [9.943, 8.605, 10.186], [0.48, 2.824, 11.768], [6.322, 9.556, 6.249], [4.019, 7.942, 6.667], [8.679, 4.283, 8.522], [5.292, 5.746, 10.016], [9.938, 6.979, 12.135], [1.177, 5.092, 6.532], [6.14, 9.698, 7.867], [0.122, 8.522, 5.687], [0.706, 9.267, 12.331], [4.744, 5.787, 8.529], [5.435, 4.437, 5.914], [9.903, 0.354, 8.785], [5.427, 4.454, 11.063], [5.652, 0.36, 5.589], [0.051, 3.935, 6.309], [3.543, 3.238, 14.116], [9.838, 3.474, 7.704], [4.347, 9.669, 9.84], [8.956, 8.503, 7.723], [0.624, 1.356, 12.518], [5.003, 9.121, 15.677], [6.156, 2.341, 9.105], [4.578, 7.365, 8.103], [5.369, 8.294, 5.835], [9.338, 4.465, 5.356], [6.899, 8.723, 11.907], [8.583, 6.984, 5.444], [2.973, 9.179, 6.576], [0.297, 2.466, 10.173], [1.333, 9.26, 6.533], [5.412, 1.902, 7.75], [1.858, 3.593, 11.981], [9.041, 8.372, 6.101], [1.538, 0.209, 10.318], [1.845, 1.586, 6.432], [3.651, 8.141, 13.035], [5.596, 4.886, 7.476], [2.966, 4.244, 13.007], [5.854, 9.887, 9.456], [3.397, 1.702, 6.022], [5.747, 9.806, 12.459], [3.217, 5.222, 8.215], [0.969, 8.95, 8.09], [6.674, 5.241, 5.215], [6.074, 7.968, 22.459], [4.246, 2.002, 16.681], [10.03, 6.23, 22.832], [3.876, 6.075, 19.228], [4.361, 3.799, 15.884], [5.018, 9.77, 17.17], [1.972, 9.726, 22.879], [4.777, 9.718, 22.828], [2.29, 4.471, 21.055], [10.071, 4.482, 20.869], [6.033, 7.26, 18.363], [9.789, 1.08, 17.346], [1.973, 6.22, 22.873], [7.546, 0.972, 21.068], [6.072, 0.969, 22.455], [7.218, 9.722, 22.885], [9.808, 4.506, 18.658], [10.077, 0.973, 20.872], [0.676, 7.384, 15.099], [10.022, 2.733, 22.823], [2.296, 0.971, 21.064], [2.275, 7.778, 17.885], [4.827, 7.963, 20.87], [7.549, 7.976, 21.074], [4.519, 1.133, 18.41], [2.281, 5.546, 13.596], [3.492, 2.774, 19.243], [4.82, 4.468, 20.862], [1.966, 2.725, 22.874], [6.369, 1.559, 18.486], [7.999, 0.604, 18.014], [8.534, 5.695, 14.045], [2.511, 4.548, 18.589], [10.079, 7.987, 20.879], [0.908, 5.786, 19.012], [7.543, 4.477, 21.062], [3.411, 6.22, 21.346], [7.214, 2.722, 22.874], [8.661, 6.226, 21.358], [0.823, 4.474, 22.452], [4.12, 8.15, 18.28], [4.826, 0.964, 20.867], [3.7, 9.834, 19.261], [4.776, 6.214, 22.824], [7.88, 8.0, 17.857], [5.511, 5.149, 14.872], [0.687, 8.006, 18.898], [9.691, 6.303, 15.652], [4.771, 2.721, 22.821], [8.978, 2.662, 19.251], [8.218, 5.917, 19.154], [0.828, 7.976, 22.462], [0.823, 0.975, 22.457], [2.874, 4.77, 16.704], [3.412, 9.721, 21.351], [7.218, 6.219, 22.883], [8.656, 2.726, 21.349], [9.829, 7.583, 17.539], [10.028, 9.734, 22.843], [3.407, 2.722, 21.344], [0.989, 3.195, 18.601], [6.777, 7.222, 12.44], [8.467, 9.602, 19.242], [6.734, 6.56, 14.449], [7.625, 9.648, 16.82], [6.068, 4.47, 22.45], [0.322, 1.325, 18.929], [8.665, 9.726, 21.363], [2.297, 7.974, 21.067], [5.985, 5.378, 19.126], [7.796, 6.878, 16.173], [0.929, 9.954, 19.012], [6.838, 4.283, 11.801], [9.86, 4.695, 16.731], [2.813, 7.898, 10.509], [5.609, 4.377, 17.639], [7.644, 1.752, 12.293], [4.056, 7.816, 16.073], [2.616, 7.166, 14.714], [5.166, 3.125, 10.129], [8.737, 5.339, 11.869]]}, "run_times": ["melt and quench of 2 cells with the learned potential PET-MAD, 64 runs (153 atoms): 2,117 to 4,718 s each on 4 vCPUs (AMD EPYC, Intel Xeon).", "r²SCAN relaxation, 128 runs (153 atoms): 93 to 873 s each on 16 vCPUs (AMD EPYC, Intel Xeon).", "HSE06 single point, 4 runs (153 atoms): 339 to 853 s each on 16 vCPUs (AMD EPYC, Intel Xeon)."]}